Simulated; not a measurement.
{"formula": "Ba4(CN2)N2", "space_group": "Pnma", "property": "relaxed structure and formation energy", "method": {"name": "r²SCAN", "program": "dft", "known_error": "On compounds other than oxides and halides in our tests, it missed measured formation enthalpies by 0.06 eV per atom and volumes by 1.6% on average. Its competing phases and elements may have used any of our builds. Put on one zero, their energies agreed within 0.13 meV per atom in nine of ten, but about one magnetic run in fifty ended in another state."}, "notes": ["The hull is built from a list of measured and predicted phases of these elements, in the same method. Most of those were relaxed by a learned potential and then loosely by DFT, which in a few left the potential's cell as it was.", "A label such as Ba1 counts that element's sites, in the structure's order.", "The formation energy is relative to bcc Ba, graphite and N₂ molecules.", "Our list of phases has no other structure of this formula, so none was compared.", "The relaxed crystal is itself among the listed phases, one from the Materials Project.", "The gap in r²SCAN is typically 20 to 30% too narrow, by our tests."], "caution": "Some of these results are doubtful; see the notes after them.", "values": {"formation_energy_eV_per_atom": -0.771, "energy_above_hull_meV_per_atom": 0, "cohesive_energy_eV_per_atom": 4.65, "band_gap_eV": 1.39, "gap_is_direct": false, "least_direct_gap_eV": 1.5, "density_g_per_cm3": 5.18, "volume_Å3_per_atom": 22.0, "magnetic_order": "none", "dimensions_of_bonding": 3, "is_polar": false, "nearest_neighbours_Å": {"C–N": 1.23, "Ba–N": 2.56}, "neighbours": {"Ba1": "5 N at 2.63 to 3.17 Å", "Ba2": "5 N (1 at 2.56, 2 at 2.81 and 2 at 3.22 Å) and 2 C at 3.05 Å [2 more N at 3.35 Å]", "Ba3": "6 N at 2.75 to 3.42 Å [BaN₆ octahedron, uneven bonds, angles 81 to 95°]", "Ba4": "6 N (2 at 2.65 and 4 at 3.03 to 3.20 Å) and 1 C at 2.94 Å", "C": "2 N at 1.23 and 1.24 Å (180° apart) and 3 Ba (1 at 2.94 and 2 at 3.05 Å)", "N1": "6 Ba (5 at 2.56 to 2.82 and 1 at 3.42 Å)", "N2": "6 Ba at 2.65 to 2.92 Å", "N3": "1 C at 1.23 Å and 4 Ba (1 at 2.95, 2 at 3.07 and 1 at 3.20 Å)", "N4": "1 C at 1.24 Å and 6 Ba at 3.03 to 3.22 Å"}, "shortest_distances_of_other_pairs_Å": {"Ba–Ba": 3.66}, "lowest_mixture_of_other_formulas": [{"formula": "Ba12N7", "space_group": "P2/m", "share_of_atoms": 0.497, "formation_energy_eV_per_atom": -0.624, "structure_is_from": "our own calculations"}, {"formula": "BaCN2", "space_group": "I4/mcm", "share_of_atoms": 0.444, "formation_energy_eV_per_atom": -0.941, "structure_is_from": "our own calculations"}, {"formula": "BaN2", "space_group": "C2/c", "share_of_atoms": 0.059, "formation_energy_eV_per_atom": -0.68, "structure_is_from": "the Materials Project"}], "energy_above_that_mixture_meV_per_atom": -3}, "structure": {"cell": {"a": 13.131, "b": 3.999, "c": 15.083}, "sites": [["Ba", "4c", 0.0672, 0.25, 0.197], ["Ba", "4c", 0.1901, 0.25, 0.7568], ["Ba", "4c", 0.3631, 0.25, 0.4679], ["Ba", "4c", 0.4017, 0.25, 0.9187], ["C", "4c", 0.3424, 0.25, 0.1069], ["N", "4c", 0.0408, 0.25, 0.8661], ["N", "4c", 0.2042, 0.25, 0.3497], ["N", "4c", 0.2517, 0.25, 0.0857], ["N", "4c", 0.4333, 0.25, 0.1282]], "relaxed_in": "r²SCAN", "before_relaxation": {"source": "a calculated one from the Materials Project", "space_group": "Pnma", "cell": {"a": 13.19, "b": 4.06, "c": 15.623}, "sites": [["Ba", "4c", 0.0853, 0.25, 0.1802], ["Ba", "4c", 0.1767, 0.25, 0.7457], ["Ba", "4c", 0.3598, 0.25, 0.4521], ["Ba", "4c", 0.4011, 0.25, 0.9041], ["C", "4c", 0.3418, 0.25, 0.0882], ["N", "4c", 0.0381, 0.25, 0.8593], ["N", "4c", 0.2063, 0.25, 0.3299], ["N", "4c", 0.2538, 0.25, 0.0592], ["N", "4c", 0.4307, 0.25, 0.1149]]}}, "notes_on_the_results": {"notes": ["DFT reaches this structure both by itself and after a learned potential has taken the relaxation's first steps. No distortion of lower symmetry was looked for, except any that an order of spins or orbitals brings, so the crystal may be unstable against one.", "The crystal's relaxation moved far from the starting structure.", "Through its 5 to 6 N, each Ba shares edges with 7 to 11 Ba, and corners with 4 to 9 Ba (Ba–N–Ba 85 to 173°). That count leaves out C.", "No moments survive from a start with parallel spins.", "The band gap is indirect, from the zone-boundary point k = (0, 0.5, 0.5) to Γ. The least direct gap lies at Γ. Here k is in the reciprocal axes of the conventional cell."]}, "run_times": {"relaxation_and_ground_state": ["The learned potential PET-MAD, first guess at the structure, which DFT may not use (36 atoms): 13 s on 4 vCPUs (Intel Xeon).", "r²SCAN single point (36 atoms, 12 k-points, spin-polarised): 67 s on 4 vCPUs (AMD EPYC).", "r²SCAN single point, 2 runs (36 atoms): 16 s (60 k-points) and 17 s (12 k-points, spin-polarised) on 16 vCPUs (AMD EPYC).", "r²SCAN relaxation, 2 runs (36 atoms): 25 s (12 k-points, 8 steps) and 25 s (8 k-points, 10 steps) on 16 vCPUs (AMD EPYC).", "r²SCAN single point with band energies, 2 runs (36 atoms, 12 k-points): 15 s (bands at 15 k-points) and 35 s (bands at 46 k-points) on 16 vCPUs (AMD EPYC).", "Together these used 41 vCPU-minutes."]}}